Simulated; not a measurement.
{"formula": "CsRb2PaO4", "space_group": "C2/m", "property": "elastic stiffness", "method": {"name": "r²SCAN, from the stresses under strains of about 1% with the atoms relaxed, at 0 K", "program": "dft", "known_error": "In our tests of r²SCAN on semiconductors and insulators without moments, the bulk modulus was typically 6% from the measured one (167 crystals), and the shear modulus 4%, mostly too high (57), but no tested crystal had Pa."}, "notes": ["The constants are the independent ones, in Voigt's notation, with x along a and y in the plane of a and b.", "The first three moduli are a polycrystal's, as Hill's means of Reuss's and Voigt's bounds, and they give the sound speeds and the Debye temperature. The hydrostatic bulk modulus is a single crystal's, in the limit of zero pressure. The minimum conductivity is Cahill's estimate of what vibrations alone would carry in the same solid fully disordered, at high temperature, and isn't the crystal's.", "An elastically stable crystal can still have unstable vibrations.", "The values leave out spin–orbit coupling.", "The remaining notes are on the crystal's structure and ground state.", "Few compounds of Pa have been made, so a missing competing phase is likelier than usual.", "Where empty 5f levels set the gap, that in r²SCAN can be far narrower than a hybrid functional's, and we haven't tested it against measurement.", "With spin–orbit coupling a gap in r²SCAN is usually too narrow, so it needn't be nearer the real one than the gap without."], "caution": "Some of these results are doubtful; see the notes after them.", "structure": {"cell": {"a": 12.967, "b": 3.673, "c": 7.296, "beta": 101.66}, "sites": [["Cs", "2a", 0, 0, 0], ["Rb", "4i", 0.2541, 0, 0.7364], ["Pa", "2d", 0, 0.5, 0.5], ["O", "4i", 0.0902, 0, 0.4178], ["O", "4i", 0.4009, 0, 0.2423]], "relaxed_in": "r²SCAN", "starting_structure": "a calculated one from the Alexandria database"}, "values": {"bulk_modulus_GPa": 36.5, "shear_modulus_GPa": 22.7, "young_modulus_GPa": 56.4, "poisson_ratio": 0.24, "elastically_stable": true, "elastic_constants_GPa": {"C11": 63.0, "C12": 19.4, "C13": 17.5, "C22": 145, "C23": 18.9, "C33": 66.6, "C44": 23.2, "C55": 18.0, "C66": 18.7, "C15": -2.5, "C25": -5.5, "C35": -20.9, "C46": -0.4}, "density_g_per_cm3": 5.85, "hydrostatic_bulk_modulus_GPa": 30.1, "bulk_modulus_bounds_GPa": [30.1, 42.9], "shear_modulus_bounds_GPa": [18.9, 26.5], "universal_anisotropy_index": 2.4, "bulk_over_shear_modulus": 1.61, "young_moduli_along_x_y_z_GPa": [56.1, 136, 38.4], "linear_compressibilities_along_x_y_z_per_TPa": [10.4, 3.99, 18.9], "longitudinal_sound_speed_km_per_s": 3.38, "transverse_sound_speed_km_per_s": 1.97, "mean_sound_speed_km_per_s": 2.19, "debye_temperature_K": 235, "minimum_lattice_thermal_conductivity_W_per_m_K": 0.53}, "ground_state": {"method": "r²SCAN", "program": "dft", "energy_above_hull_meV_per_atom": 3, "magnetic_order": "none"}, "notes_on_the_results": {"notes": ["The crystal is so anisotropic that its polycrystal's moduli are only a rough guide."]}, "run_times": {"this_property": ["r²SCAN relaxation in a fixed cell for the elastic constants, 9 runs (8 atoms, 120 k-points): from 5 s (1 step) to 24 s (4 steps) on 16 vCPUs, summing to 2.1 min."]}}